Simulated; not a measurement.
{"formula": "Ba2YInTe5", "space_group": "Cmc2_1", "property": "electronic permittivity and Born charges", "method": {"name": "HSE06 perturbation theory, with the ions held, on the structure from r²SCAN+rVV10", "program": "dft", "known_error": "In our tests of HSE06 on 19 crystals without moments, the electronic permittivity was typically 2% from the measured one, and at worst 35% too low."}, "notes": ["Those differ slightly, which adds to the error of any difference between the runs, and can by itself fail a check.", "The indices and the reflectance, at normal incidence, hold well below the gap and above the vibrations, and the polarisability is by Clausius and Mossotti's relation. A single permittivity is a mean over directions, and the single index and the reflectance follow from the mean electronic permittivity. The principal indices are listed lowest first, and the birefringence is their spread.", "Tensors have x along a and y in the plane of a and b, and a Born tensor is that of the atom at its site's listed position, with a row for each direction of the field. An element's sites are numbered in the structure's order.", "The structure's stability wasn't tested in HSE06.", "The values leave out spin–orbit coupling.", "The remaining notes are on the crystal's structure and ground state.", "Without spin–orbit coupling, a narrow gap in r²SCAN+rVV10 of a compound of Sb, Te, Hg or Tl can be too wide as well as too narrow.", "With spin–orbit coupling a gap in r²SCAN+rVV10 is usually too narrow, so it needn't be nearer the real one than the gap without."], "caution": "Some of these results are doubtful; see the notes after them.", "values": {"electronic_permittivity": 7.28, "refractive_index": 2.7, "principal_refractive_indices": [2.612, 2.721, 2.758], "birefringence": 0.146, "reflectance_below_the_gap": 0.211, "electronic_polarisability_Å3_per_formula_unit": 52.7, "electronic_permittivity_tensor": [[7.61, 0, 0], [0, 6.82, 0], [0, 0, 7.4]], "born_charges_e": [{"site": "Ba1", "mean": 2.69, "tensor": [[2.49, 0, 0], [0, 2.68, 0.44], [0, 0.25, 2.89]]}, {"site": "Ba2", "mean": 2.84, "tensor": [[2.71, 0, 0], [0, 2.82, -0.51], [0, -0.04, 3.0]]}, {"site": "Y", "mean": 3.46, "tensor": [[4.35, 0, 0], [0, 3.41, -0.28], [0, -0.25, 2.62]]}, {"site": "In", "mean": 2.67, "tensor": [[2.9, 0, 0], [0, 2.63, 0.18], [0, 0.32, 2.48]]}, {"site": "Te1", "mean": -2.03, "tensor": [[-2.65, 0, 0], [0, -1.95, 0.01], [0, 0.17, -1.48]]}, {"site": "Te2", "mean": -2.6, "tensor": [[-3.32, 0, 0], [0, -1.8, -0.05], [0, 0, -2.67]]}, {"site": "Te3", "mean": -2.43, "tensor": [[-2.51, 0, 0], [0, -2.59, 0], [0, -0.07, -2.19]]}, {"site": "Te4", "mean": -2.49, "tensor": [[-2.16, 0, 0], [0, -2.81, 0.01], [0, -0.09, -2.5]]}, {"site": "Te5", "mean": -2.12, "tensor": [[-1.8, 0, 0], [0, -2.4, 0.08], [0, 0.16, -2.16]]}]}, "structure": {"cell": {"a": 4.545, "b": 20.228, "c": 14.189}, "sites": [["Ba", "4a", 0, 0.1191, 0], ["Ba", "4a", 0, 0.1304, 0.3663], ["Y", "4a", 0, 0.2088, 0.6642], ["In", "4a", 0, 0.444, 0.249], ["Te", "4a", 0, 0.049, 0.6316], ["Te", "4a", 0, 0.2922, 0.0207], ["Te", "4a", 0, 0.3097, 0.3174], ["Te", "4a", 0, 0.3563, 0.681], ["Te", "4a", 0, 0.4956, 0.921]], "relaxed_in": "r²SCAN+rVV10", "starting_structure": "a measured one from the Crystallography Open Database"}, "ground_state": {"method": "r²SCAN+rVV10", "program": "dft", "energy_above_hull_meV_per_atom": 0, "magnetic_order": "none"}, "notes_on_the_results": {"notes": ["The field's k-mesh was a little too coarse. So HSE06's response is corrected by two thirds of the change that r²SCAN shows from that mesh to a converged one, since HSE06's electronic permittivity changed by about that share in our tests. Uncorrected, the mean electronic permittivity is 7.15.", "Where the gap without exact exchange is narrow or closed, as it is here, HSE06's electronic permittivity can be far off."]}, "run_times": {"this_property": ["HSE06 single point (18 atoms, 20 k-points): 49 s on 16 vCPUs (AMD EPYC).", "HSE06 DFPT permittivity and Born charges with their ground state (18 atoms, 20 k-points): 46 min on 32 vCPUs (Intel Xeon).", "r²SCAN DFPT permittivity and Born charges with their ground state (18 atoms, 20 k-points): 2.7 min on 16 vCPUs (AMD EPYC).", "r²SCAN DFPT permittivity and Born charges with their ground state (18 atoms, 40 k-points, 360-point k-mesh for the density and further k-points of its own for the field's response): 3.8 min on 16 vCPUs (AMD EPYC).", "Together these used 26 vCPU-hours."]}}